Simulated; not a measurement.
{"material": "Hf(0001) on Bi₂O₃(010) (bismite structure)", "family": "metal films on ceramics with which they would react", "design": {"metal": "Hf(0001)", "substrate": "Bi2O3(010)"}, "interface": "Hf(0001) on Bi₂O₃(010) (bismite structure)", "metal_structure": "hcp", "model": "A clean film on a clean face, at 0 K. It is strained to a common cell with at least six of its atoms to a layer, and never to a smaller one or a multiple of that, even where the two lattices match, so it usually meets the face at many different sites. The work of adhesion is the work to part them, or twice the metal's surface energy if that is less. The contact angle follows from it by the Young–Dupré equation.", "method": "r²SCAN+rVV10 with PAW at 450 eV, in the DFT code. The learned potential PET-MAD searched for the face's reconstruction and the film's placing, and DFT relaxed the lowest that it found, with the ceramic's lower half held and the film's outer layers rigid. There is no dipole correction. Each material's crystal and surface energy, and an insulator's band edges, were calculated once beforehand, and aren't among this design's timed runs.", "check_against_measurements": {"summary": "This method failed its check. On 45 pairs that would react, changes in the work of adhesion were 1.3 J/m² from those of liquid drops, mostly read at second hand, where 0.45 was allowed and predicting none gives 0.94. Under half of the large changes had the right sign. The drops' works were divided by 0.78, for temperature. A real drop lies on the products of its reaction, while this film lies on the unreacted crystal. The angle was not scored, and the height and any barrier are unchecked.", "properties": {}}, "known_limit": "The work to part is the strained film's, while the metal's surface energy is the unstrained one. The contact angle, the cap on the work of adhesion and any interface energy therefore mix the two, and may be biased where the strain changes the film's area by over 5%, as it does in this cell. The size of that bias wasn't calculated.", "warnings": ["A barrier below about 1 eV may be no barrier at all, since r²SCAN's Fermi level stops near its own conduction edge, which lies up to 0.8 eV below HSE06's.", "There is no spin–orbit coupling, which weakens the bonds of metallic bismuth, and lowers the conduction edge of a compound of lead or bismuth."], "caution": "Some of these results are doubtful; see the notes after them.", "work_of_adhesion_J_per_m2": 3.27, "work_to_part_J_per_m2": 3.27, "work_to_part_before_sides_relax_J_per_m2": 8.01, "work_to_part_by_PET_MAD_J_per_m2": 2.84, "given_back_as_sides_relax_J_per_m2": {"film": 0.14, "ceramic": 4.6}, "contact_angle_degrees": 59, "metal_surface_energy_J_per_m2": 2.17, "ceramic_surface_energy_mean_of_both_faces_J_per_m2": 0.48, "first_layer_above_highest_ceramic_atom_angstrom": 0.91, "first_layer_to_nearest_ceramic_atom": {"Hf–O": {"least_angstrom": 2.02, "mean_angstrom": 2.38, "film_atoms": 13, "film_atoms_near_the_least": 11, "near_means_within_angstrom": 0.35}, "Hf–Bi": {"least_angstrom": 2.85, "mean_angstrom": 3.55, "film_atoms": 13, "film_atoms_near_the_least": 6, "near_means_within_angstrom": 0.35}}, "in_the_top_angstrom_of_a_cell_of_the_bare_face": "1 O and 1 Bi", "area_angstrom2": 120.7, "film_principal_strains": [0.0613, -0.0045], "angle_as_laid_between_film_shortest_in_plane_bond_and_face_shortest_repeat_degrees": 28.3, "k_mesh": [4, 2, 1], "electron_barrier_with_HSE06_edges_eV": 0.84, "ceramic_HSE06_gap_on_its_mesh_eV": 3.32, "barrier_range_over_the_middle_atoms_eV": 0.68, "barrier_definition": "The bulk's HSE06 conduction edge, lined up on the electrostatic potential at the slab's middle atoms, less the slab's r²SCAN+rVV10 Fermi level. The range is the span of those atoms' line-ups. That span is between single sites of a thin, relaxed slab, and isn't the mean's error. In 173 test designs the innermost atoms alone moved the mean by at most about 0.25 eV.", "bulk_HSE06_and_r2SCAN_edges_seconds_on_16_CPUs": 382, "crystals": ["Bi₂O₃ is indexed in P21/c, with a = 5.855 Å, b = 8.078 Å, c = 7.450 Å, β = 112.7°, as DFT relaxed it. It started from the Crystallography Open Database's entry 1526458, which PET-MAD relaxed first."], "structure_relaxed_by_PET_MAD": {"cell_angstrom": [[-2.259, 5.402, 0.0], [-20.091, -5.402, 0.0], [0.0, 0.0, 36.888]], "elements": ["O", "O", "O", "Bi", "Bi", "Bi", "O", "O", "O", "Bi", "Bi", "Bi", "O", "O", "O", "O", "O", "O", "Bi", "Bi", "Bi", "O", "O", "O", "Bi", "Bi", "Bi", "O", "O", "O", "O", "O", "O", "Bi", "Bi", "Bi", "O", "O", "O", "Bi", "Bi", "Bi", "O", "O", "O", "O", "O", "O", "Bi", "Bi", "Bi", "O", "O", "O", "Bi", "Bi", "Bi", "O", "O", "O", "O", "O", "O", "Bi", "Bi", "Bi", "O", "O", "O", "Bi", "Bi", "Bi", "O", "O", "O", "O", "O", "O", "Bi", "Bi", "Bi", "O", "O", "O", "Bi", "Bi", "Bi", "O", "O", "O", "O", "O", "O", "Bi", "Bi", "Bi", "O", "O", "O", "Bi", "Bi", "Bi", "O", "O", "O", "O", "O", "O", "Bi", "Bi", "Bi", "O", "O", "O", "Bi", "Bi", "Bi", "O", "O", "O", "Hf", "Hf", "Hf", "Hf", "Hf", "Hf", "Hf", "Hf", "Hf", "Hf", "Hf", "Hf", "Hf", "Hf", "Hf", "Hf", "Hf", "Hf", "Hf", "Hf", "Hf", "Hf", "Hf", "Hf", "Hf", "Hf", "Hf", "Hf", "Hf", "Hf", "Hf", "Hf", "Hf", "Hf", "Hf", "Hf", "Hf", "Hf", "Hf", "Hf", "Hf", "Hf", "Hf", "Hf", "Hf", "Hf", "Hf", "Hf", "Hf", "Hf", "Hf", "Hf"], "positions_angstrom": [[-3.211, 4.052, 5.5], [-8.402, -1.35, 5.5], [-15.852, -1.35, 5.5], [-2.568, -0.028, 5.571], [-10.019, -0.028, 5.571], [-17.469, -0.028, 5.571], [-1.508, 1.498, 6.56], [-8.958, 1.498, 6.56], [-16.408, 1.498, 6.56], [-6.741, 2.473, 6.684], [-11.932, -2.929, 6.684], [-19.382, -2.929, 6.684], [-4.314, 1.366, 6.834], [-11.765, 1.366, 6.834], [-16.956, -4.035, 6.834], [-5.395, 4.265, 7.316], [-10.586, -1.137, 7.316], [-18.036, -1.137, 7.316], [-2.823, 3.065, 7.325], [-10.273, 3.065, 7.325], [-15.464, -2.336, 7.325], [-5.839, -1.447, 7.411], [-13.289, -1.447, 7.411], [-20.74, -1.447, 7.411], [-4.737, 0.155, 8.508], [-12.188, 0.155, 8.508], [-19.638, 0.155, 8.508], [-6.564, 1.534, 8.543], [-14.015, 1.534, 8.543], [-19.206, -3.868, 8.543], [-2.799, 1.45, 9.518], [-10.25, 1.45, 9.518], [-15.44, -3.952, 9.518], [-1.083, 0.109, 9.622], [-8.533, 0.109, 9.622], [-15.983, 0.109, 9.622], [-4.46, 3.967, 10.712], [-9.65, -1.435, 10.712], [-17.101, -1.435, 10.712], [-6.643, 2.938, 10.757], [-11.834, -2.463, 10.757], [-19.284, -2.463, 10.757], [-6.852, -1.268, 10.879], [-14.303, -1.268, 10.879], [-21.753, -1.268, 10.879], [-0.595, 1.24, 11.366], [-8.046, 1.24, 11.366], [-15.496, 1.24, 11.366], [-3.114, 2.457, 11.454], [-10.565, 2.457, 11.454], [-15.756, -2.944, 11.454], [-5.283, 1.427, 11.466], [-12.733, 1.427, 11.466], [-17.924, -3.975, 11.466], [-6.388, -0.121, 12.61], [-13.838, -0.121, 12.61], [-21.288, -0.121, 12.61], [-6.909, 3.907, 12.72], [-12.1, -1.495, 12.72], [-19.55, -1.495, 12.72], [-3.218, 3.906, 13.603], [-8.453, -1.417, 13.644], [-15.881, -1.521, 13.622], [-2.66, -0.112, 13.651], [-10.127, -0.021, 13.71], [-17.587, -0.133, 13.702], [-1.534, 1.386, 14.823], [-9.022, 1.51, 14.84], [-16.414, 1.434, 14.809], [-6.86, 2.573, 14.79], [-12.048, -2.796, 14.863], [-19.444, -2.927, 14.899], [-4.402, 1.3, 14.924], [-11.839, 1.382, 15.019], [-17.006, -4.163, 15.024], [-5.454, 4.228, 15.426], [-10.642, -1.086, 15.495], [-18.047, -1.23, 15.484], [-2.902, 2.892, 15.518], [-10.339, 3.047, 15.578], [-15.541, -2.496, 15.54], [-6.001, -1.295, 15.357], [-13.441, -1.286, 15.455], [-20.853, -1.407, 15.52], [-4.879, 0.159, 16.661], [-12.226, 0.17, 16.702], [-19.744, 0.053, 16.734], [-6.494, 1.848, 16.932], [-13.922, 1.914, 17.053], [-19.212, -3.838, 16.919], [-2.913, 1.193, 17.639], [-10.516, 1.412, 17.903], [-15.454, -4.199, 17.796], [-1.097, 0.03, 17.504], [-8.584, 0.143, 17.815], [-15.94, 0.018, 17.649], [-4.266, 3.654, 18.414], [-9.631, -1.381, 18.887], [-16.728, -1.697, 18.572], [-6.43, 2.98, 18.79], [-11.889, -2.726, 19.034], [-19.577, -2.81, 19.244], [-6.883, -1.338, 18.388], [-13.728, -1.73, 18.682], [-21.376, -1.798, 18.803], [-0.714, 0.885, 19.345], [-8.039, 1.414, 19.493], [-15.383, 0.975, 19.441], [-2.944, 2.335, 19.528], [-10.24, 2.752, 19.554], [-15.304, -2.917, 19.536], [-5.289, 1.497, 19.718], [-14.234, 1.394, 22.803], [-19.551, -3.274, 21.411], [-6.603, 0.363, 21.104], [-17.112, -0.484, 21.659], [-24.853, -0.498, 21.742], [-8.403, 3.702, 22.896], [-11.679, -0.731, 22.809], [-20.3, -0.859, 22.789], [-7.655, 1.973, 23.743], [-4.877, -0.31, 23.833], [-4.737, 2.894, 23.89], [-10.526, 0.64, 23.868], [-7.909, -1.447, 23.914], [-13.523, -0.358, 23.697], [-13.252, 2.93, 23.751], [-16.351, -1.84, 24.044], [-16.072, 1.489, 23.804], [-19.345, -2.7, 23.178], [-19.076, 0.364, 23.89], [-22.183, -4.168, 24.07], [-22.057, -0.927, 23.728], [-9.485, 2.246, 26.317], [-6.893, 0.208, 26.279], [-6.588, 3.48, 26.322], [-12.428, 1.078, 26.248], [-9.838, -1.047, 26.306], [-15.328, -0.14, 26.317], [-12.817, -2.219, 26.239], [-18.296, -1.43, 26.343], [-15.666, -3.566, 26.368], [-21.174, -2.474, 26.308], [-21.046, 0.788, 26.17], [-4.015, 1.425, 26.376], [-23.794, -0.706, 26.342], [-7.633, 1.939, 28.875], [-5.045, -0.139, 28.875], [-4.716, 3.185, 28.875], [-10.55, 0.692, 28.875], [-7.962, -1.386, 28.875], [-13.468, -0.554, 28.875], [-13.139, 2.77, 28.875], [-16.385, -1.801, 28.875], [-16.056, 1.523, 28.875], [-19.302, -3.048, 28.875], [-18.973, 0.277, 28.875], [-22.219, -4.294, 28.875], [-21.89, -0.97, 28.875], [-9.468, 2.216, 31.388], [-6.88, 0.138, 31.388], [-6.551, 3.462, 31.388], [-12.386, 0.969, 31.388], [-9.797, -1.108, 31.388], [-15.303, -0.278, 31.388], [-12.714, -2.355, 31.388], [-18.22, -1.524, 31.388], [-15.632, -3.602, 31.388], [-21.137, -2.77, 31.388], [-20.808, 0.554, 31.388], [-3.963, 1.384, 31.388], [-23.725, -0.693, 31.388]]}, "structure_relaxed_by_DFT": {"cell_angstrom": [[-2.259, 5.402, 0.0], [-20.091, -5.402, 0.0], [0.0, 0.0, 36.888]], "elements": ["O", "O", "O", "Bi", "Bi", "Bi", "O", "O", "O", "Bi", "Bi", "Bi", "O", "O", "O", "O", "O", "O", "Bi", "Bi", "Bi", "O", "O", "O", "Bi", "Bi", "Bi", "O", "O", "O", "O", "O", "O", "Bi", "Bi", "Bi", "O", "O", "O", "Bi", "Bi", "Bi", "O", "O", "O", "O", "O", "O", "Bi", "Bi", "Bi", "O", "O", "O", "Bi", "Bi", "Bi", "O", "O", "O", "O", "O", "O", "Bi", "Bi", "Bi", "O", "O", "O", "Bi", "Bi", "Bi", "O", "O", "O", "O", "O", "O", "Bi", "Bi", "Bi", "O", "O", "O", "Bi", "Bi", "Bi", "O", "O", "O", "O", "O", "O", "Bi", "Bi", "Bi", "O", "O", "O", "Bi", "Bi", "Bi", "O", "O", "O", "O", "O", "O", "Bi", "Bi", "Bi", "O", "O", "O", "Bi", "Bi", "Bi", "O", "O", "O", "Hf", "Hf", "Hf", "Hf", "Hf", "Hf", "Hf", "Hf", "Hf", "Hf", "Hf", "Hf", "Hf", "Hf", "Hf", "Hf", "Hf", "Hf", "Hf", "Hf", "Hf", "Hf", "Hf", "Hf", "Hf", "Hf", "Hf", "Hf", "Hf", "Hf", "Hf", "Hf", "Hf", "Hf", "Hf", "Hf", "Hf", "Hf", "Hf", "Hf", "Hf", "Hf", "Hf", "Hf", "Hf", "Hf", "Hf", "Hf", "Hf", "Hf", "Hf", "Hf"], "positions_angstrom": [[-3.211, 4.052, 5.5], [-8.402, -1.35, 5.5], [-15.852, -1.35, 5.5], [-2.568, -0.028, 5.571], [-10.019, -0.028, 5.571], [-17.469, -0.028, 5.571], [-1.508, 1.498, 6.56], [-8.958, 1.498, 6.56], [-16.408, 1.498, 6.56], [-6.741, 2.473, 6.684], [-11.932, -2.929, 6.684], [-19.382, -2.929, 6.684], [-4.314, 1.366, 6.834], [-11.765, 1.366, 6.834], [-16.956, -4.035, 6.834], [-5.395, 4.265, 7.316], [-10.586, -1.137, 7.316], [-18.036, -1.137, 7.316], [-2.823, 3.065, 7.325], [-10.273, 3.065, 7.325], [-15.464, -2.336, 7.325], [-5.839, -1.447, 7.411], [-13.289, -1.447, 7.411], [-20.74, -1.447, 7.411], [-4.737, 0.155, 8.508], [-12.188, 0.155, 8.508], [-19.638, 0.155, 8.508], [-6.564, 1.534, 8.543], [-14.015, 1.534, 8.543], [-19.206, -3.868, 8.543], [-2.799, 1.45, 9.518], [-10.25, 1.45, 9.518], [-15.44, -3.952, 9.518], [-1.083, 0.109, 9.622], [-8.533, 0.109, 9.622], [-15.983, 0.109, 9.622], [-4.46, 3.967, 10.712], [-9.65, -1.435, 10.712], [-17.101, -1.435, 10.712], [-6.643, 2.938, 10.757], [-11.834, -2.463, 10.757], [-19.284, -2.463, 10.757], [-6.852, -1.268, 10.879], [-14.303, -1.268, 10.879], [-21.753, -1.268, 10.879], [-0.595, 1.24, 11.366], [-8.046, 1.24, 11.366], [-15.496, 1.24, 11.366], [-3.114, 2.457, 11.454], [-10.565, 2.457, 11.454], [-15.756, -2.944, 11.454], [-5.283, 1.427, 11.466], [-12.733, 1.427, 11.466], [-17.924, -3.975, 11.466], [-6.388, -0.121, 12.61], [-13.838, -0.121, 12.61], [-21.288, -0.121, 12.61], [-6.909, 3.907, 12.72], [-12.1, -1.495, 12.72], [-19.55, -1.495, 12.72], [-3.184, 3.882, 13.556], [-8.448, -1.411, 13.55], [-15.887, -1.488, 13.554], [-2.633, -0.114, 13.638], [-10.115, -0.012, 13.637], [-17.541, -0.082, 13.615], [-1.488, 1.414, 14.777], [-9.029, 1.519, 14.756], [-16.42, 1.445, 14.741], [-6.828, 2.547, 14.698], [-12.006, -2.766, 14.826], [-19.497, -2.844, 14.802], [-4.312, 1.237, 14.869], [-11.831, 1.378, 14.938], [-17.02, -4.078, 14.899], [-5.37, 4.136, 15.349], [-10.628, -1.075, 15.417], [-18.054, -1.111, 15.422], [-2.939, 2.865, 15.493], [-10.338, 3.05, 15.53], [-15.523, -2.467, 15.5], [-5.944, -1.323, 15.283], [-13.434, -1.286, 15.37], [-20.839, -1.279, 15.354], [-4.912, 0.119, 16.65], [-12.214, 0.208, 16.66], [-19.644, 0.105, 16.58], [-6.468, 1.73, 16.754], [-13.873, 1.951, 17.005], [-19.175, -3.534, 16.921], [-2.845, 1.133, 17.576], [-10.604, 1.556, 17.692], [-15.409, -4.139, 17.567], [-0.996, 0.014, 17.493], [-8.639, 0.255, 17.594], [-15.882, 0.116, 17.463], [-4.197, 3.657, 18.258], [-9.692, -1.257, 18.681], [-16.652, -1.686, 18.267], [-6.454, 2.968, 18.64], [-11.824, -2.707, 19.015], [-19.579, -2.647, 18.869], [-6.956, -1.222, 18.085], [-13.619, -1.663, 18.643], [-21.421, -1.776, 18.44], [-0.581, 1.007, 19.3], [-8.159, 1.594, 19.212], [-15.433, 1.032, 19.291], [-2.972, 2.289, 19.411], [-10.232, 2.879, 19.366], [-15.282, -2.854, 19.408], [-5.234, 1.428, 19.362], [-14.364, 1.325, 22.422], [-20.53, -4.45, 22.461], [-6.331, 0.2, 20.91], [-17.272, -0.648, 21.276], [-25.51, -0.757, 21.256], [-8.582, 3.625, 22.561], [-11.788, -0.801, 22.444], [-20.321, -1.162, 22.432], [-7.779, 1.929, 23.387], [-5.145, -0.314, 23.629], [-4.814, 2.99, 23.601], [-10.658, 0.599, 23.538], [-8.086, -1.501, 23.568], [-13.623, -0.396, 23.267], [-13.406, 2.868, 23.36], [-16.449, -1.952, 23.673], [-16.198, 1.417, 23.454], [-19.568, -2.878, 23.291], [-19.134, 0.218, 23.52], [-22.351, -4.294, 23.519], [-22.108, -0.792, 23.311], [-9.587, 2.244, 25.927], [-7.1, 0.188, 25.907], [-6.727, 3.402, 25.955], [-12.58, 1.03, 25.843], [-10.013, -1.096, 25.922], [-15.449, -0.171, 25.905], [-12.965, -2.253, 25.833], [-18.45, -1.48, 25.926], [-15.766, -3.658, 25.975], [-21.337, -2.637, 25.859], [-21.054, 0.685, 25.856], [-4.133, 1.393, 25.984], [-23.928, -0.648, 25.908], [-7.754, 1.88, 28.438], [-5.166, -0.197, 28.438], [-4.837, 3.127, 28.438], [-10.672, 0.634, 28.438], [-8.083, -1.444, 28.438], [-13.589, -0.613, 28.438], [-13.26, 2.711, 28.438], [-16.506, -1.859, 28.438], [-16.177, 1.465, 28.438], [-19.423, -3.106, 28.438], [-19.094, 0.218, 28.438], [-22.34, -4.352, 28.438], [-22.011, -1.028, 28.438], [-9.589, 2.157, 30.952], [-7.001, 0.08, 30.952], [-6.672, 3.404, 30.952], [-12.507, 0.911, 30.952], [-9.918, -1.167, 30.952], [-15.424, -0.336, 30.952], [-12.836, -2.413, 30.952], [-18.341, -1.582, 30.952], [-15.753, -3.66, 30.952], [-21.258, -2.829, 30.952], [-20.929, 0.495, 30.952], [-4.084, 1.326, 30.952], [-23.846, -0.751, 30.952]]}, "notes_on_the_results": {"warnings": ["This interface has reacted: the film has pulled 4 O and 2 Bi out of place, breaking each one's shortest bond to the ceramic. So these works are not those of an intact interface.", "The ceramic's top, from which the height is taken, is at its highest O, and 1.79 Å above the bare face's. Of the atoms in its outer 1 Å, 5 of 5 O have risen by 1.67 to 2.75 Å and 3 of 3 Bi have risen by 0.21 to 0.58 Å.", "Relaxed from where they part, the two sides would give 4.34 J/m². The work to part is less, since a side lies lower when it's relaxed as it was first made.", "The ceramic itself would cleave for less than the work of adhesion, at 0.96 J/m².", "In every placing that PET-MAD tried, some atom left its layer, so this interface is not abrupt.", "By PET-MAD's energies of known phases, these two would react, by 1.65 eV an atom. This is their contact before any new phase has grown."]}, "run_times": ["search of a film's placings with PET-MAD (172 atoms): 473 s on 16 vCPUs (AMD EPYC).", "r²SCAN+rVV10 relaxation of a slab, 10 runs (52 to 172 atoms): 116 to 5,147 s each on 16 vCPUs (Intel Xeon).", "r²SCAN+rVV10 levels of a slab (172 atoms): 345 s on 16 vCPUs (Intel Xeon)."]}